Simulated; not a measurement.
{"formula": "Na2Ti3O7", "space_group": "P2_1/m", "property": "the electronic and static permittivities, Born charges and optical vibrations at Γ", "method": {"name": "the dielectric response, starting from the crystal as relaxed in r²SCANh", "program": "our DFT code", "run_in": "r²SCANh", "as_run": ["Our DFT code calculated the response to a field and the vibrations at Γ by perturbation theory in r²SCANh, for the relaxed crystal. The force constants come from a coarser k-mesh than usual, and are corrected by the change that r²SCAN shows between the two."], "by_quantity": ["birefringence: r²SCANh, of the electrons alone, at long wavelengths; in size", "refractive index: r²SCANh, of the electrons alone, at long wavelengths"], "in_general": "Perturbation theory gives the electronic permittivity and, except in most magnets, the Born charges. Where it can't take the ground state's functional, another stands in. Harmonic vibrations give the ions' part. Against measurements, r²SCAN's electronic permittivity was typically 5% off (HSE06's 2%), at worst 31% high or 66% low, and the top frequency 3%. Across 120 crystals, r²SCAN's static permittivity was typically 4% off below 20, and 21% above. Our DFT code gives the electrons' response and force constants. A repeat uses VASP. Our own scripts take slopes where runs give only forces or Berry phases, impose symmetry and sum rules, find the modes, and apply Gonze and Lee's formulas."}, "notes": ["Our DFT code calculated the response to a field and the vibrations at Γ by perturbation theory in r²SCANh, for the relaxed crystal. The force constants come from a coarser k-mesh than usual, and are corrected by the change that r²SCAN shows between the two."], "structure": {"cell": {"a": 8.534, "b": 3.775, "c": 9.111, "beta": 101.73}, "sites": [["Na", "2e", -0.0014, 0.25, 0.1584], ["Na", "2e", 0.1806, 0.25, 0.5856], ["Ti", "2e", 0.5313, 0.25, 0.2802], ["Ti", "2e", 0.6471, 0.25, 0.9849], ["Ti", "2e", 0.7494, 0.25, 0.6762], ["O", "2e", 0.3039, 0.25, 0.3172], ["O", "2e", 0.4154, 0.25, 0.0438], ["O", "2e", 0.5155, 0.25, 0.7535], ["O", "2e", 0.6498, 0.25, 0.4623], ["O", "2e", 0.7184, 0.25, 0.1874], ["O", "2e", 0.8249, 0.25, 0.9087], ["O", "2e", 0.9439, 0.25, 0.6533]], "relaxed_in": "r²SCANh", "starting_structure": "a measured one from the Crystallography Open Database"}, "values": {"electronic_permittivity": 3.92, "static_permittivity": 24.8, "refractive_index": 1.981, "birefringence": 0.239, "lowest_optical_vibration_at_Γ_in_cm⁻¹": 70, "highest_vibration_at_Γ_without_the_longitudinal_shift_in_cm⁻¹": 930, "highest_vibration_at_Γ_with_the_longitudinal_shift_in_cm⁻¹": 977}, "notes_on_the_results": {"notes": ["Electronic permittivity ε∞, with the ions held: 4.05 along b, and from 3.39 to 4.33 in the plane of a and c, with a mean of 3.92. Well below the gap and above the vibrations, the mean gives a refractive index of 1.981, and the birefringence is 0.239.", "Born charges in e, as means over directions, with their range over an element's sites: Na +1.18 to +1.20, Ti +4.54 to +4.96, O −2.66 to −1.97.", "Static permittivity, with the ions free and the cell held: 21.3 along b, and from 8.93 to 44.1 in the plane of a and c, with a mean of 24.8. Of the 20.9 that the ions add to the mean, 5.72 comes from the vibration at 70 cm⁻¹ (kinetic energy 87% Na), 2.47 from that at 234 cm⁻¹ (35% O, 34% Ti and 31% Na) and 2.06 from that at 441 cm⁻¹ (87% O and 13% Ti). The polar vibrations' mean frequency, weighted by what each adds and taken over inverse squares, is 120 cm⁻¹.", "Optical vibrations at Γ, without the longitudinal shift, run from 70 to 930 cm⁻¹, and number 69. The lowest one's kinetic energy is 87% Na, and the highest one's 82% O and 18% Ti. With the field that a long polar wave brings, the highest frequency in any direction is 977 cm⁻¹."]}, "run_times": {"this_calculation": ["Our DFT code, r²SCANh DFPT Γ-point phonons with their ground state (24 atoms, 18 k-points): 48 min on 16 vCPUs (AMD EPYC).", "Our DFT code, r²SCAN DFPT Γ-point phonons with their ground state, 2 runs (24 atoms): 4.1 min (18 k-points) and 16 min (36 k-points) on 16 vCPUs.", "Our DFT code, r²SCANh single point (24 atoms, 12 k-points): 36 s on 16 vCPUs (AMD EPYC).", "Our DFT code, r²SCANh DFPT permittivity and Born charges with their ground state (24 atoms, 12 k-points): 6.7 min on 16 vCPUs (AMD EPYC).", "Together these used 20 vCPU-hours."]}}